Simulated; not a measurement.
{"formula": "YScGeO5", "space_group": "C2/c", "property": "effective masses", "method": {"name": "r²SCAN without spin–orbit coupling or phonons, as the bare bands' conductivity masses, averaged over each edge's carriers at 300 K", "program": "The DFT code and BoltzTraP2 26.3.1", "known_error": "In our tests against HSE06 with spin–orbit coupling, r²SCAN's mean masses were 8% off for the electrons of 12 semiconductors and 13% off for the holes of nine, which were mostly too light."}, "notes": ["A carrier's mass is the harmonic mean over directions.", "The distance to the next band is the least at one k-point, among the states within 0.1 eV of the edge.", "The remaining notes are on the crystal's structure and ground state.", "The gap in r²SCAN is typically 20 to 30% too narrow, by our tests."], "values": {"electron_mass_mₑ": 0.5, "electron_masses_by_direction_mₑ": {"at 14° from a": 0.45, "at 14° from the normal to the ab plane": 0.51, "along b": 0.54}, "electron_density_of_states_mass_mₑ": 0.48, "effective_density_of_conduction_states_at_300_K_per_cm3": 8.5e+18, "conduction_bottom_at": "Γ", "distance_to_the_next_conduction_band_eV": 0.51, "hole_mass_mₑ": 1.8, "hole_masses_by_direction_mₑ": {"at 4° from the normal to the ab plane": 0.81, "along b": 4.3, "at 4° from a": 4.9}, "hole_density_of_states_mass_mₑ": 2.1, "effective_density_of_valence_states_at_300_K_per_cm3": 7.6e+19, "valence_top_at": "Γ", "distance_to_the_next_valence_band_eV": 0.12}, "structure": {"cell": {"a": 6.731, "b": 9.06, "c": 7.179, "beta": 112.46}, "sites": [["Y", "4e", 0, 0.3275, 0.25], ["Sc", "4a", 0, 0, 0], ["Ge", "4e", 0, 0.6734, 0.25], ["O", "4e", 0, 0.0949, 0.25], ["O", "8f", 0.1213, 0.2156, 0.6225], ["O", "8f", 0.1705, 0.4493, 0.9287]], "relaxed_in": "r²SCAN", "starting_structure": "a calculated one from the Alexandria database"}, "ground_state": {"method": "r²SCAN", "program": "dft", "energy_above_hull_meV_per_atom": 69, "magnetic_order": "none"}, "run_times": {"this_property": ["r²SCAN single point with band energies, 5 runs (16 atoms, 48 k-points): from 8 s (bands at 88 k-points) to 15 s (bands at 320 k-points) on 16 vCPUs (AMD EPYC), summing to 54 s.", "BoltzTraP2, band interpolation and Boltzmann transport (16 atoms, 4 bands, 545 irreducible k-points): 7 s on 4 vCPUs (AMD EPYC).", "Together these used 15 vCPU-minutes."]}}